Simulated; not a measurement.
{"material": "amorphous SiO₂/largely crystalline HfO₂ with an oxide layer of 75% Zr and 25% Sn", "family": "dipole layers between amorphous silica and largely crystalline hafnia", "design": {"dopant": "Zr", "codopant": "Sn", "share": 25}, "added_cations_1e14_per_cm2": {"Sn": 1.81, "Zr": 5.44}, "method": "Learned potentials made this structure. NEP89 quenched the two films, and PET-MAD relaxed them, and then, with every mass set to 25 u, melted the middle of the stack at 5000 K, held it at 3200 K for 4.5 ps, cooled it to 1400 K in 9 ps and then to 100 K, and relaxed it. r²SCAN at 500 eV (PAW, Γ point, dipole correction) then relaxed it for up to 12 steps, towards 0.12 eV/Å. Atoms tagged 0 stayed where the potentials put them, and those tagged 2 moved as one body. The undoped stacks' and crystalline oxides' values were calculated beforehand in the DFT code, with the same PAW files. A threshold shift is the vacuum step of a blank, which is the same stack with a layer of HfO₂, less this stack's.", "check_against_measurements": "This method missed its check: for six elements, differences between mean shifts were 0.32 V off, where 0.25 was allowed and predicting no change gives 0.44. That supports a large change's direction, and not its size. The other quantities are unchecked. No measured shift was compared for Sn. No measured shift was compared for Zr.", "limits": "There is no silicon channel, gate metal or fixed charge, and the layer was put at the interface by hand. The potentials have no explicit long-range electrostatics. PET-MAD's energies favour large dipoles more than r²SCAN's do, so it probably exaggerates differences between layers. The slab's free faces can set its gap. The melt's height is fixed by an assumed volume for each oxide, which the added thickness mostly repeats.", "note": "This is one small glass. Its step scatters from glass to glass by 0.6 to 1.2 V, depending on the layer, so only the mean of many is a prediction. A state's shares are as the DFT code divides it among the atoms, and another division would give other shares.", "zero_of_the_shifts": "The blank only adds HfO₂ to HfO₂, which should shift nothing, yet its vacuum step lies 0.26 ± 0.05 V from that of the stack with no layer, for an unknown cause. So the zero of these shifts is unsure by about that much, and those from the blank were mostly more negative than the measured ones. This layer's mean shift is negative from the blank and positive from the stack with no layer, so the calculation doesn't show which way it moves a threshold.", "threshold_shift_of_all_cells_V": {"mean": -0.15, "standard_error": 0.069, "cells": 124, "mean_from_the_stack_with_no_layer": 0.107}, "r2SCAN": {"vacuum_step_hafnia_less_silica_eV": 0.881, "slab_gap_eV": 3.495, "highest_filled_state_shares": {"Si": 0.0, "O": 0.95, "Hf": 0.05, "Sn": 0.0, "Zr": 0.0}, "lowest_empty_state_shares": {"Si": 0.02, "O": 0.44, "Hf": 0.07, "Sn": 0.11, "Zr": 0.36}, "threshold_shift_V": -1.277, "largest_force_left_eV_per_angstrom": 0.085, "dopants": {"Sn": {"effective_coordination_number": 5.73, "oxygen_bond_angstrom": 2.067, "share_of_its_oxygens_on_Si": 0.42, "share_of_its_oxygens_on_Hf": 0.75}, "Zr": {"effective_coordination_number": 5.74, "oxygen_bond_angstrom": 2.1, "share_of_its_oxygens_on_Si": 0.37, "share_of_its_oxygens_on_Hf": 0.67}}, "Si_O_Si_bridges": 40, "oxygens_on_one_Si": 16, "O_O_bonds": 0}, "structure_from_the_learned_potentials": {"cell_angstrom": [10.5, 10.5, 30.0], "elements": "Si O O Si Si Si Si O O Si Si O Si O O O O O O Si O O Si O O O O Si O Si O Si O O O O O O Si O O O Si O Si O Si Si O Si O Si Si O O Si O O O O O O O Si O Si O O O O O O O O O O Hf O O O O O O Hf Hf O Hf Hf Hf Hf O Hf O O Hf Hf Hf O O O O O O Hf Hf O O O O O O O Hf O O Hf O O O O O Hf O Hf O O O O O O O Hf O Hf O Hf Hf O O O Hf O Hf Hf Sn O Zr O O O O O O O Zr O Zr Zr O Sn O Zr O O O O O Zr", "tags": "111001111100101010001101100110101000101010111000011100101001101101110101111211211211111112111211211121221121112122111221211122121221121121112211111111111111111111111111", "positions_angstrom": [[2.731, 1.882, 11.653], [2.886, 5.343, 10.242], [7.034, 1.264, 15.742], [3.596, 3.694, 6.512], [5.059, 10.08, 8.332], [9.527, 4.568, 11.4], [1.715, 8.39, 12.687], [1.468, 9.393, 11.427], [9.924, 10.462, 12.364], [7.949, 1.71, 17.011], [6.963, 6.134, 8.099], [6.933, 4.547, 8.39], [0.44, 0.085, 11.087], [4.485, 0.013, 5.121], [2.373, 5.19, 17.996], [4.47, 0.942, 7.635], [3.53, 0.465, 11.929], [0.477, 1.61, 7.779], [4.698, 9.013, 7.184], [1.615, 8.083, 6.97], [1.217, 1.092, 15.112], [9.139, 3.877, 9.974], [4.222, 6.594, 6.464], [0.642, 4.569, 11.577], [6.733, 3.372, 10.612], [10.227, 4.294, 7.121], [6.672, 10.283, 8.498], [4.79, 10.383, 11.089], [4.16, 0.95, 14.671], [5.058, 1.201, 6.118], [8.799, 3.823, 12.639], [3.952, 9.093, 5.72], [10.185, 0.034, 9.664], [4.401, 7.62, 5.184], [2.312, 8.982, 5.761], [0.42, 6.954, 6.898], [2.937, 5.225, 12.816], [8.428, 6.353, 7.396], [2.995, 3.935, 9.386], [5.656, 6.439, 7.207], [3.257, 8.394, 13.153], [4.059, 3.789, 8.059], [6.494, 2.061, 11.494], [3.364, 2.76, 10.452], [7.699, 3.471, 9.316], [4.502, 2.638, 5.668], [7.608, 0.792, 7.599], [0.862, 3.185, 7.596], [8.03, 2.126, 8.471], [8.727, 7.005, 10.192], [1.223, 1.492, 11.244], [1.945, 5.557, 11.578], [9.959, 5.845, 7.637], [2.048, 3.235, 6.496], [9.968, 6.412, 9.24], [10.395, 0.1, 8.032], [7.224, 6.922, 9.497], [1.39, 3.783, 9.022], [3.802, 5.15, 5.863], [4.421, 9.568, 9.742], [5.525, 1.182, 10.53], [8.996, 0.065, 7.17], [0.898, 8.803, 14.099], [2.771, 4.043, 13.876], [0.916, 9.347, 7.771], [8.573, 3.508, 14.184], [5.86, 2.315, 12.942], [8.7, 8.485, 10.842], [6.688, 1.162, 6.283], [1.342, 7.0, 11.953], [2.917, 7.122, 7.379], [8.845, 6.031, 11.483], [3.898, 10.353, 20.946], [1.6, 3.546, 20.349], [9.801, 2.675, 19.722], [6.853, 0.215, 24.879], [7.59, 5.346, 16.514], [4.061, 4.09, 14.913], [8.783, 5.992, 23.239], [1.456, 4.155, 14.76], [0.286, 7.325, 17.498], [10.047, 3.951, 22.497], [4.486, 2.34, 16.748], [9.943, 10.133, 18.445], [0.856, 4.041, 18.643], [7.313, 3.093, 17.607], [2.516, 9.908, 19.615], [5.874, 5.877, 20.011], [0.323, 2.31, 21.521], [5.38, 5.792, 23.748], [9.337, 7.611, 21.059], [5.726, 2.157, 21.843], [9.352, 4.358, 15.359], [3.693, 9.383, 23.707], [7.061, 9.873, 19.762], [10.422, 5.893, 21.915], [7.719, 7.57, 22.532], [4.095, 2.598, 20.615], [9.568, 4.829, 17.973], [4.961, 4.354, 18.289], [6.765, 4.793, 24.722], [6.278, 1.297, 19.802], [0.485, 7.493, 23.002], [5.613, 9.834, 23.688], [2.724, 6.664, 19.545], [6.722, 8.11, 20.667], [7.527, 2.658, 22.789], [6.288, 6.063, 21.995], [6.44, 3.835, 20.309], [2.832, 8.006, 20.987], [2.105, 2.455, 22.623], [0.74, 6.028, 19.828], [2.857, 0.527, 22.451], [6.178, 7.862, 23.859], [5.668, 6.091, 16.292], [9.454, 6.814, 19.037], [8.878, 5.324, 20.501], [6.498, 0.247, 22.071], [4.739, 4.079, 22.725], [4.696, 6.915, 18.693], [3.626, 6.523, 24.25], [3.049, 4.029, 21.774], [2.82, 8.318, 18.216], [1.57, 8.295, 16.508], [8.661, 9.249, 23.15], [10.005, 0.783, 22.594], [7.407, 5.835, 18.518], [9.018, 2.379, 24.828], [7.787, 1.108, 11.626], [1.954, 5.618, 22.216], [4.573, 1.269, 23.275], [8.23, 3.852, 19.408], [0.548, 9.009, 19.757], [8.295, 0.908, 23.709], [8.93, 10.36, 20.28], [10.308, 9.352, 21.807], [8.419, 4.035, 23.924], [1.588, 2.721, 17.26], [1.363, 10.256, 17.581], [6.136, 9.143, 17.856], [2.576, 7.651, 23.006], [1.572, 9.582, 22.755], [4.942, 2.414, 18.821], [10.131, 10.459, 14.437], [3.938, 5.086, 16.737], [3.584, 0.79, 18.452], [7.699, 9.035, 16.34], [8.223, 9.606, 14.146], [2.798, 2.659, 13.048], [1.381, 0.72, 20.687], [3.956, 5.46, 20.542], [9.332, 2.037, 14.346], [7.939, 0.373, 17.929], [3.372, 9.477, 15.96], [4.488, 9.582, 14.104], [8.15, 7.129, 16.068], [2.88, 0.992, 16.544], [7.933, 9.739, 12.165], [5.732, 9.625, 12.216], [0.3, 2.85, 15.689], [5.84, 8.721, 15.262], [4.706, 8.023, 17.0], [8.587, 8.577, 18.39], [9.738, 9.647, 16.256], [9.566, 1.868, 16.968], [7.084, 3.897, 14.789], [3.052, 6.876, 16.061], [5.533, 2.436, 14.922]]}, "structure_after_r2SCAN": {"cell_angstrom": [10.5, 10.5, 30.0], "elements": "Si O O Si Si Si Si O O Si Si O Si O O O O O O Si O O Si O O O O Si O Si O Si O O O O O O Si O O O Si O Si O Si Si O Si O Si Si O O Si O O O O O O O Si O Si O O O O O O O O O O Hf O O O O O O Hf Hf O Hf Hf Hf Hf O Hf O O Hf Hf Hf O O O O O O Hf Hf O O O O O O O Hf O O Hf O O O O O Hf O Hf O O O O O O O Hf O Hf O Hf Hf O O O Hf O Hf Hf Sn O Zr O O O O O O O Zr O Zr Zr O Sn O Zr O O O O O Zr", "tags": "111001111100101010001101100110101000101010111000011100101001101101110101111211211211111112111211211121221121112122111221211122121221121121112211111111111111111111111111", "positions_angstrom": [[2.76, 1.775, 11.591], [2.963, 5.232, 10.282], [7.056, 0.801, 15.667], [3.596, 3.694, 6.512], [5.059, 10.08, 8.332], [9.556, 4.524, 11.371], [1.866, 8.29, 12.497], [1.553, 9.306, 11.26], [10.028, 10.278, 12.36], [8.131, 1.142, 16.835], [6.963, 6.134, 8.099], [6.933, 4.547, 8.39], [0.479, -0.01, 11.056], [4.485, 0.013, 5.121], [2.727, 4.588, 17.942], [4.47, 0.942, 7.635], [3.574, 0.39, 11.86], [0.477, 1.61, 7.779], [4.698, 9.013, 7.184], [1.615, 8.083, 6.97], [1.464, 0.774, 14.993], [9.146, 3.885, 9.928], [4.222, 6.594, 6.464], [0.665, 4.486, 11.572], [6.756, 3.296, 10.606], [10.227, 4.294, 7.121], [6.672, 10.283, 8.498], [4.853, 10.283, 11.095], [4.39, 0.523, 14.673], [5.058, 1.201, 6.118], [8.81, 3.738, 12.562], [3.952, 9.093, 5.72], [10.172, 0.01, 9.653], [4.401, 7.62, 5.184], [2.312, 8.982, 5.761], [0.42, 6.954, 6.898], [2.912, 5.147, 12.872], [8.428, 6.353, 7.396], [3.009, 3.868, 9.384], [5.656, 6.439, 7.207], [3.431, 8.236, 12.883], [4.059, 3.789, 8.059], [6.538, 1.971, 11.478], [3.384, 2.64, 10.372], [7.698, 3.467, 9.31], [4.502, 2.638, 5.668], [7.608, 0.792, 7.599], [0.862, 3.185, 7.596], [8.03, 2.126, 8.471], [8.747, 6.973, 10.192], [1.245, 1.404, 11.194], [1.985, 5.447, 11.584], [9.959, 5.845, 7.637], [2.048, 3.235, 6.496], [9.983, 6.393, 9.23], [10.395, 0.1, 8.032], [7.236, 6.884, 9.511], [1.39, 3.783, 9.022], [3.802, 5.15, 5.863], [4.455, 9.504, 9.726], [5.624, 1.056, 10.503], [8.996, 0.065, 7.17], [1.09, 8.612, 13.919], [2.953, 3.894, 13.864], [0.916, 9.347, 7.771], [8.804, 3.199, 14.057], [5.769, 2.222, 12.852], [8.729, 8.458, 10.806], [6.688, 1.162, 6.283], [1.402, 6.913, 11.8], [2.917, 7.122, 7.379], [8.889, 5.995, 11.478], [4.26, 9.787, 20.788], [1.909, 2.944, 20.262], [10.121, 2.01, 19.584], [7.196, -0.409, 24.76], [7.882, 4.84, 16.456], [4.368, 3.861, 14.685], [9.126, 5.367, 23.119], [1.8, 3.909, 14.971], [0.58, 6.748, 17.424], [10.39, 3.327, 22.378], [4.492, 2.233, 16.625], [10.241, 9.527, 18.379], [1.158, 3.521, 18.593], [7.573, 2.494, 17.553], [2.877, 9.397, 19.458], [6.175, 5.272, 19.897], [0.656, 1.692, 21.41], [5.723, 5.167, 23.629], [9.672, 6.982, 20.942], [6.074, 1.546, 21.719], [9.608, 4.057, 15.21], [4.036, 8.759, 23.587], [7.361, 9.274, 19.664], [10.768, 5.262, 21.81], [8.062, 6.945, 22.413], [4.442, 2.04, 20.462], [9.86, 4.184, 17.824], [5.376, 3.892, 18.275], [7.108, 4.169, 24.603], [6.59, 0.71, 19.68], [0.828, 6.868, 22.883], [5.956, 9.21, 23.569], [3.053, 6.115, 19.458], [7.054, 7.528, 20.576], [7.87, 2.034, 22.67], [6.645, 5.431, 21.873], [6.795, 3.217, 20.228], [3.192, 7.429, 20.892], [2.448, 1.83, 22.504], [1.072, 5.454, 19.715], [3.2, -0.098, 22.332], [6.521, 7.238, 23.739], [5.95, 5.549, 16.249], [9.75, 6.238, 18.953], [9.282, 4.665, 20.37], [6.841, -0.377, 21.952], [5.082, 3.454, 22.606], [5.012, 6.415, 18.641], [3.969, 5.899, 24.131], [3.389, 3.412, 21.668], [3.105, 7.779, 18.107], [1.836, 7.75, 16.432], [9.004, 8.625, 23.031], [10.348, 0.159, 22.474], [7.767, 5.292, 18.455], [9.36, 1.754, 24.709], [7.848, 1.071, 11.754], [2.296, 4.993, 22.097], [4.916, 0.645, 23.156], [8.567, 3.213, 19.311], [0.893, 8.434, 19.65], [8.638, 0.283, 23.59], [9.239, 9.761, 20.177], [10.65, 8.72, 21.717], [8.762, 3.41, 23.804], [1.704, 2.164, 17.198], [1.652, 9.758, 17.488], [6.428, 8.589, 17.75], [2.919, 7.026, 22.887], [1.914, 8.957, 22.635], [5.311, 1.918, 18.714], [10.334, 10.157, 14.479], [4.252, 4.473, 16.681], [3.966, 0.291, 18.245], [7.968, 8.497, 16.248], [8.386, 9.362, 14.163], [2.803, 2.558, 12.979], [1.75, 0.134, 20.569], [4.266, 4.88, 20.444], [9.662, 1.812, 14.056], [8.256, -0.188, 17.762], [3.576, 8.977, 15.848], [4.694, 9.132, 14.107], [8.419, 6.612, 15.972], [3.056, 0.56, 16.448], [8.033, 9.665, 12.213], [5.827, 9.528, 12.197], [0.52, 2.537, 15.577], [6.076, 8.187, 15.169], [4.976, 7.448, 16.913], [8.868, 8.004, 18.316], [10.068, 9.044, 16.164], [9.71, 1.259, 16.482], [7.341, 3.391, 14.788], [3.341, 6.344, 15.995], [5.657, 2.106, 14.82]]}, "run_times": ["melt and quench of 2 cells with the learned potential PET-MAD, 64 runs (168 atoms): 4,384 to 7,392 s each on 4 vCPUs (AMD EPYC).", "r²SCAN relaxation, 128 runs (168 atoms): 112 to 1,447 s each on 16 vCPUs (AMD EPYC, Intel Xeon).", "HSE06 single point, 4 runs (168 atoms): 461 to 690 s each on 16 vCPUs (AMD EPYC, Intel Xeon)."]}